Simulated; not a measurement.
{"subject": "A step of wet etching: the Si–H bond of SiF₃–H, attacked in water by HF, with 3 further water molecules", "context": "The molecule can be a dissolved product of etching. The etchant is met in dilute HF. Clusters and etchants are crossed systematically, so this needn't be a workable etch, and one step's rate isn't a film's etch rate.", "cluster_smiles": "F[Si:1](F)(F)[H:2]", "etchant_smiles": "[FH:3]", "numbered_atoms": "1 is the centre, 2 leaves it, and 3 or an atom like it attacks. Protons on N, O, S and halogens are free to move, so the names are of the starting forms.", "total_charge": 0, "method": {"search": "A learned potential (OrbMol-v2), with a correction for the solvent that we fitted to DFT, searched at random for the complexes, intermediates and saddles, with protons passing directly or by way of the other molecules. It kept only paths on which the named etchant breaks the named bond, though a water may bind the centre too, and which leave the cluster's other bonds whole. So an attack by another of the molecules, on another bond or on a capping group may be faster. Most of that search ran on a quicker network that we taught to copy the potential, which then refined the lowest. All structures are closed shells, so no path by way of radicals, or of the solid's own electrons and holes, was searched.", "structures_and_vibrations": "B3LYP-D4 in PySCF, in a C-PCM continuum of water with SMD's radii (but at least 2 Å for metals), then converged the lowest candidates, followed each saddle downhill to both its ends by relaxations in short steps, and gave the vibrations, by differences of its forces. Its basis is def2-SVP on H to F, and def2-TZVP on heavier atoms without the main groups' f functions, with diffuse functions on N, chalcogens and halogens. Every structure, vibration and energy here is from DFT or beyond. ", "energies": "Final energies are single points by PySCF, in the def2-TZVPD basis with density fitting, in SMD's continuum of water at 25 °C, with SMD18's radii for Br and I and at least 2 Å for each metal. Elements past Kr have def2's scalar-relativistic core potentials, and there is no other relativity, no spin–orbit coupling and no counterpoise correction. The second continuum is C-PCM, with 1.2 times the van der Waals radii (1.32 Å for H, and at least 2.4 Å for metals) and no surface tensions. The values in a vacuum are on the same structures. There most ions with two or more negative charges don't bind their last electrons, which only the basis holds in. CCSD(T) is a composite estimate of its basis limit in a vacuum, with ωB97M-V's solvation energy added: Hartree–Fock in quadruple zeta, MP2's correlation extrapolated from triple and quadruple zeta (both by PySCF), and Psi4's DLPNO-CCSD(T) less its local MP2 in triple zeta, with its normal cut-offs, but for a tight one on pairs and looser ones on triples. The bases are jun-cc-pV(n+d)Z for H, B to F and Al to Cl, cc-pwCVnZ for the d block, and aug-cc-pwCVnZ less its highest diffuse shell for the heavier p block, with core potentials from Cu on. The d block's outer cores and the heavier p block's d shells are correlated, and other cores are frozen. On 14 small reactions of ours, the local approximation was 0.014 eV (0.6% of their mean size) from canonical CCSD(T) on average, and at most 0.04 eV (3%), and bound every complex a little too weakly.", "charges_and_bond_orders": "Charges, Wiberg's bond orders (both in intrinsic atomic orbitals) and frontier levels are ωB97M-V's in SMD. Atoms are numbered by their lines in that point's own structure, and angles are in degrees.", "free_energies": "A free energy adds to each method's energy the zero-point and thermal terms of a rigid rotor and harmonic oscillator, with Grimme's free-rotor entropy for soft modes, at 1 mol/L. Each state is the lowest arrangement that was found for it, with no symmetry number or entropy of conformers, so values are for one bond. Changes of conformer and of hydrogen bonds, the moves of protons away from an intermediate's centre or within the reactants' and products' complexes, and a metal's uptake of water are all taken to be fast.", "barriers_and_rates": "The barrier is the largest rise in free energy along the path, from the separate reactants, their complex, or any intermediate that is reached before that rise's top. B3LYP-D4, with estimated thermal terms, judges which minima off the path are so reached. But where such a minimum seemed deep enough to raise the barrier, and its way in lay within about 30 kJ/mol of that top, ωB97M-V at 25 °C settles it for all methods. Every method's barrier is along the path that is lowest by ωB97M-V, which needn't be its own lowest. Rates are Eyring's, with no tunnelling or recrossing. The continuum is that of pure water at 25 °C at every temperature, which is a rough stand-in for a hot or concentrated bath, and its own entropy is counted in the energy. Bringing molecules together costs a gas's entropy here, so a barrier from the separate reactants probably grows too fast with temperature, by roughly 15 kJ/mol in 100 K, and these rates give no reliable activation energy."}, "known_errors": "These calculations missed their check against measurements, in every method. On 31 measured rates of molecules in water, ωB97M-V's barriers are 13 kJ/mol (17%) off on average, which is over a hundredfold in rate. It orders 49 of 53 clearly different pairs of molecules' rates rightly, but its differences are about as far off as the measured ones are large. Against 19 etch rates of Si, Ge and their compounds, each taken as one site's barrier, it's 27 kJ/mol (30%) off, and orders only 16 of 21 clear pairs rightly, so it doesn't predict selectivities. Its 22 activation energies are 30 kJ/mol (51%) too low on average. No molecule tested an oxidation, fluoride's attack on Si, or any bond of Si or Ge but Si–O, and nothing tested HfO₂, ZrO₂, a low-k film or any III–V compound but AlN. For Si–Si and Si–H bonds, ωB97M-V's barriers are 4 kJ/mol (5%) off on average against five etch rates of silicon, in baths with no oxidant. In our own tests, three new searches in place of the one, with an earlier and less thorough way of following them up, moved 102 barriers by 4 kJ/mol (6%) on average, 13 of them by over 10, and by at most 26. Converging and vibrating the structures again in a triple-zeta basis on every atom moved 21 smaller cases' barriers by 1.2 kJ/mol (1.4%) on average, and by at most 4. The forces leave out the grid's response. Adding it, on a finer grid, moved 34 structures' free energies by 0.3 kJ/mol on average (0.4% of a typical barrier), and by at most 3.", "separate_reactants": {"about": "The zero of every level is the cluster alone at 1 mol/L, and the etchant together with its waters at 1 mol/L, each in the continuum.", "cluster": {"centre": "Si2", "centre's_charge": 1.9, "centre's_neighbours": [{"atoms": "Si2–H5", "group": "H, which leaves", "length_ang": 1.453, "bond_order": 0.87, "charge": -0.18}, {"atoms": "Si2–F1", "group": "F", "length_ang": 1.59, "bond_order": 0.66, "charge": -0.57, "hydrogen_bonds_accepted": 0, "angle_from_the_leaving_atom": 112}, {"atoms": "Si2–F3", "group": "F", "length_ang": 1.59, "bond_order": 0.66, "charge": -0.57, "hydrogen_bonds_accepted": 0, "angle_from_the_leaving_atom": 112}, {"atoms": "Si2–F4", "group": "F", "length_ang": 1.59, "bond_order": 0.66, "charge": -0.57, "hydrogen_bonds_accepted": 0, "angle_from_the_leaving_atom": 112}], "highest_filled_eV": -13.462, "lowest_empty_eV": 1.014}, "etchant_with_its_waters": {"molecules": "HF + 3 H₂O", "highest_filled_eV": -11.694}}, "mechanism": "associative: the centre takes a new group, and the bond breaks afterwards", "lowest_path_found": [{"point": "the reactants' complex", "molecules": "SiHF₃ + HF + 3 H₂O", "free_energy_at_25_C_kJ_per_mol": {"ωB97M-V": 28.6, "PBE0-D3(BJ)": 33.1, "r²SCAN-D4": 29.5, "LC-ωPBE-D3(BJ)": 32.6, "CCSD(T)": 31.3, "ωB97M-V in C-PCM": 29.2}, "energy_without_thermal_terms_by_ωB97M-V_kJ_per_mol": -16.6, "centre": "Si2", "centre's_charge": 1.84, "centre's_neighbours": [{"atoms": "Si2–H5", "group": "H, which leaves", "length_ang": 1.445, "bond_order": 0.87, "charge": -0.18}, {"atoms": "Si2–F1", "group": "F", "length_ang": 1.603, "bond_order": 0.64, "charge": -0.58, "hydrogen_bonds_accepted": 0, "angle_from_the_leaving_atom": 110}, {"atoms": "Si2–F3", "group": "F", "length_ang": 1.601, "bond_order": 0.64, "charge": -0.58, "hydrogen_bonds_accepted": 0, "angle_from_the_leaving_atom": 112}, {"atoms": "Si2–F4", "group": "F", "length_ang": 1.593, "bond_order": 0.65, "charge": -0.57, "hydrogen_bonds_accepted": 0, "angle_from_the_leaving_atom": 119}]}, {"point": "saddle 1", "what": "Between the two ends of its descents, Si2–F6 forms, H10 moves from F6 to O7 and H12 moves from O7 to O9.", "unstable_mode_per_cm": "84i", "that_mode_mostly_changes": ["Si2–F6", "O7–H10", "F6–H10"], "free_energy_at_25_C_kJ_per_mol": {"ωB97M-V": 26.1, "PBE0-D3(BJ)": 27.6, "r²SCAN-D4": 20.4, "LC-ωPBE-D3(BJ)": 28.3, "CCSD(T)": 33.3, "ωB97M-V in C-PCM": 32.1}, "energy_without_thermal_terms_by_ωB97M-V_kJ_per_mol": -17.8, "note": "By ωB97M-V, with the thermal terms, it lies under a neighbouring minimum, and so is no barrier from that side.", "centre": "Si2", "centre's_charge": 1.85, "centre's_neighbours": [{"atoms": "Si2–H5", "group": "H, which leaves", "length_ang": 1.449, "bond_order": 0.86, "charge": -0.19}, {"atoms": "Si2–F1", "group": "F", "length_ang": 1.609, "bond_order": 0.63, "charge": -0.59, "hydrogen_bonds_accepted": 0, "angle_from_the_leaving_atom": 106}, {"atoms": "Si2–F3", "group": "F", "length_ang": 1.594, "bond_order": 0.65, "charge": -0.57, "hydrogen_bonds_accepted": 0, "angle_from_the_leaving_atom": 117}, {"atoms": "Si2–F4", "group": "F", "length_ang": 1.595, "bond_order": 0.65, "charge": -0.57, "hydrogen_bonds_accepted": 0, "angle_from_the_leaving_atom": 117}, {"atoms": "Si2–F6", "group": "FH", "length_ang": 2.505, "bond_order": 0.11, "charge": -0.57, "hydrogen_bonds_accepted": 1, "angle_from_the_leaving_atom": 73}], "other_changing_bonds": [{"atoms": "F6–H10", "length_ang": 1.114, "bond_order": 0.44}, {"atoms": "O7–H10", "length_ang": 1.243, "bond_order": 0.39}]}, {"point": "intermediate 1", "what": "an adduct", "molecules": "SiHF₄⁻ + H₃O⁺ + 2 H₂O", "free_energy_at_25_C_kJ_per_mol": {"ωB97M-V": -1.0, "PBE0-D3(BJ)": 1.5, "r²SCAN-D4": -4.8, "LC-ωPBE-D3(BJ)": 1.3, "CCSD(T)": 7.2, "ωB97M-V in C-PCM": 14.0}, "energy_without_thermal_terms_by_ωB97M-V_kJ_per_mol": -58.6, "centre": "Si2", "centre's_charge": 1.81, "centre's_neighbours": [{"atoms": "Si2–H5", "group": "H, which leaves", "length_ang": 1.468, "bond_order": 0.83, "charge": -0.24}, {"atoms": "Si2–F1", "group": "F", "length_ang": 1.685, "bond_order": 0.53, "charge": -0.65, "hydrogen_bonds_accepted": 0, "angle_from_the_leaving_atom": 92}, {"atoms": "Si2–F3", "group": "F", "length_ang": 1.645, "bond_order": 0.58, "charge": -0.59, "hydrogen_bonds_accepted": 1, "angle_from_the_leaving_atom": 123}, {"atoms": "Si2–F4", "group": "F", "length_ang": 1.747, "bond_order": 0.46, "charge": -0.61, "hydrogen_bonds_accepted": 1, "angle_from_the_leaving_atom": 89}, {"atoms": "Si2–F6", "group": "F", "length_ang": 1.646, "bond_order": 0.58, "charge": -0.59, "hydrogen_bonds_accepted": 1, "angle_from_the_leaving_atom": 123}]}, {"point": "saddle 2", "what": "Between the two ends of its descents, Si2–O9 forms.", "unstable_mode_per_cm": "67i", "that_mode_mostly_changes": ["Si2–O9"], "free_energy_at_25_C_kJ_per_mol": {"ωB97M-V": 24.6, "PBE0-D3(BJ)": 32.2, "r²SCAN-D4": 22.9, "LC-ωPBE-D3(BJ)": 28.0, "CCSD(T)": 35.6, "ωB97M-V in C-PCM": 46.5}, "energy_without_thermal_terms_by_ωB97M-V_kJ_per_mol": -28.8, "centre": "Si2", "centre's_charge": 1.79, "centre's_neighbours": [{"atoms": "Si2–H5", "group": "H, which leaves", "length_ang": 1.467, "bond_order": 0.82, "charge": -0.25}, {"atoms": "Si2–F1", "group": "F", "length_ang": 1.76, "bond_order": 0.45, "charge": -0.6, "hydrogen_bonds_accepted": 1, "angle_from_the_leaving_atom": 88}, {"atoms": "Si2–F3", "group": "F", "length_ang": 1.659, "bond_order": 0.56, "charge": -0.59, "hydrogen_bonds_accepted": 1, "angle_from_the_leaving_atom": 142}, {"atoms": "Si2–F4", "group": "F", "length_ang": 1.637, "bond_order": 0.59, "charge": -0.61, "hydrogen_bonds_accepted": 0, "angle_from_the_leaving_atom": 112}, {"atoms": "Si2–F6", "group": "F", "length_ang": 1.686, "bond_order": 0.53, "charge": -0.65, "hydrogen_bonds_accepted": 0, "angle_from_the_leaving_atom": 92}, {"atoms": "Si2–O9", "group": "OH₂", "length_ang": 2.858, "bond_order": 0.07, "charge": -0.78, "hydrogen_bonds_accepted": 0, "angle_from_the_leaving_atom": 70}]}, {"point": "intermediate 2", "what": "an adduct", "molecules": "SiH₃OF₄⁻ + H₃O⁺ + H₂O", "free_energy_at_25_C_kJ_per_mol": {"ωB97M-V": 19.1, "PBE0-D3(BJ)": 28.1, "r²SCAN-D4": 15.8, "LC-ωPBE-D3(BJ)": 22.0, "CCSD(T)": 33.5, "ωB97M-V in C-PCM": 37.4}, "energy_without_thermal_terms_by_ωB97M-V_kJ_per_mol": -42.2, "centre": "Si2", "centre's_charge": 1.75, "centre's_neighbours": [{"atoms": "Si2–H5", "group": "H, which leaves", "length_ang": 1.482, "bond_order": 0.79, "charge": -0.29}, {"atoms": "Si2–F1", "group": "F", "length_ang": 1.693, "bond_order": 0.51, "charge": -0.65, "hydrogen_bonds_accepted": 0, "angle_from_the_leaving_atom": 93}, {"atoms": "Si2–F3", "group": "F", "length_ang": 1.679, "bond_order": 0.53, "charge": -0.64, "hydrogen_bonds_accepted": 0, "angle_from_the_leaving_atom": 168}, {"atoms": "Si2–F4", "group": "F", "length_ang": 1.766, "bond_order": 0.44, "charge": -0.6, "hydrogen_bonds_accepted": 1, "angle_from_the_leaving_atom": 89}, {"atoms": "Si2–F6", "group": "F", "length_ang": 1.699, "bond_order": 0.51, "charge": -0.61, "hydrogen_bonds_accepted": 1, "angle_from_the_leaving_atom": 98}, {"atoms": "Si2–O8", "group": "OH₂", "length_ang": 2.04, "bond_order": 0.31, "charge": -0.68, "hydrogen_bonds_accepted": 0, "angle_from_the_leaving_atom": 85}]}, {"point": "saddle 3", "what": "Between the two ends of its descents, Si2–H5 breaks and H12 moves from O7 to H5.", "unstable_mode_per_cm": "587i", "that_mode_mostly_changes": ["O7–H12", "H5–H12"], "free_energy_at_25_C_kJ_per_mol": {"ωB97M-V": 47.3, "PBE0-D3(BJ)": 48.2, "r²SCAN-D4": 29.4, "LC-ωPBE-D3(BJ)": 47.8, "CCSD(T)": 59.6, "ωB97M-V in C-PCM": 60.7}, "energy_without_thermal_terms_by_ωB97M-V_kJ_per_mol": -12.6, "centre": "Si2", "centre's_charge": 1.95, "centre's_neighbours": [{"atoms": "Si2–H5", "group": "H₂, which leaves", "length_ang": 1.663, "bond_order": 0.36, "charge": -0.24}, {"atoms": "Si2–F1", "group": "F", "length_ang": 1.665, "bond_order": 0.55, "charge": -0.63, "hydrogen_bonds_accepted": 0, "angle_from_the_leaving_atom": 86}, {"atoms": "Si2–F3", "group": "F", "length_ang": 1.668, "bond_order": 0.53, "charge": -0.64, "hydrogen_bonds_accepted": 0, "angle_from_the_leaving_atom": 89}, {"atoms": "Si2–F4", "group": "F", "length_ang": 1.657, "bond_order": 0.56, "charge": -0.63, "hydrogen_bonds_accepted": 0, "angle_from_the_leaving_atom": 176}, {"atoms": "Si2–F6", "group": "F", "length_ang": 1.674, "bond_order": 0.52, "charge": -0.64, "hydrogen_bonds_accepted": 0, "angle_from_the_leaving_atom": 83}, {"atoms": "Si2–O9", "group": "OH₂", "length_ang": 1.894, "bond_order": 0.39, "charge": -0.69, "hydrogen_bonds_accepted": 0, "angle_from_the_leaving_atom": 88}], "other_changing_bonds": [{"atoms": "H5–H12", "length_ang": 0.941, "bond_order": 0.45}, {"atoms": "O7–H12", "length_ang": 1.307, "bond_order": 0.34}]}, {"point": "the products' complex", "molecules": "SiHOF₄⁻ + H₃O⁺ + H₂ + H₂O", "free_energy_at_25_C_kJ_per_mol": {"ωB97M-V": -82.7, "PBE0-D3(BJ)": -73.6, "r²SCAN-D4": -92.2, "LC-ωPBE-D3(BJ)": -79.9, "CCSD(T)": -76.9, "ωB97M-V in C-PCM": -73.2}, "energy_without_thermal_terms_by_ωB97M-V_kJ_per_mol": -116.4, "centre": "Si2", "centre's_charge": 2.06, "centre's_neighbours": [{"atoms": "Si2–H5", "group": "H₂, which leaves", "length_ang": 4.091, "bond_order": 0, "charge": 0.0}, {"atoms": "Si2–F1", "group": "F", "length_ang": 1.698, "bond_order": 0.5, "charge": -0.62, "hydrogen_bonds_accepted": 1}, {"atoms": "Si2–F3", "group": "F", "length_ang": 1.685, "bond_order": 0.53, "charge": -0.64, "hydrogen_bonds_accepted": 0}, {"atoms": "Si2–F4", "group": "F", "length_ang": 1.631, "bond_order": 0.6, "charge": -0.6, "hydrogen_bonds_accepted": 0}, {"atoms": "Si2–F6", "group": "F", "length_ang": 1.631, "bond_order": 0.6, "charge": -0.6, "hydrogen_bonds_accepted": 0}, {"atoms": "Si2–O9", "group": "OH", "length_ang": 1.679, "bond_order": 0.66, "charge": -0.85, "hydrogen_bonds_accepted": 1}], "imaginary_modes_counted_as_real_per_cm": ["37i"]}], "barrier": {"at_25_C_kJ_per_mol": {"ωB97M-V": 48.3, "PBE0-D3(BJ)": 48.2, "r²SCAN-D4": 34.2, "LC-ωPBE-D3(BJ)": 47.8, "CCSD(T)": 59.6, "ωB97M-V in C-PCM": 60.7}, "range_over_the_methods_kJ_per_mol": 26.5, "that_range_as_percent_of_ωB97M-V's_barrier": 55, "by_ωB97M-V_it_runs": "from intermediate 1 to saddle 3", "its_parts_by_ωB97M-V_kJ_per_mol": {"energy_in_a_vacuum": 131.4, "the_continuum": -85.5, "zero_point_energy": -3.9, "thermal_enthalpy": -4.3, "minus_T_times_entropy": 10.5}, "the_same_rise_by_the_structures'_B3LYP-D4_kJ_per_mol": 59.3}, "rates": [{"celsius": 25, "barrier_by_ωB97M-V_kJ_per_mol": 48.3, "log10_of_the_rate_per_second_with_1_mol_per_L_of_etchant": {"ωB97M-V": 4.3, "PBE0-D3(BJ)": 4.3, "r²SCAN-D4": 6.8, "LC-ωPBE-D3(BJ)": 4.4, "CCSD(T)": 2.4, "ωB97M-V in C-PCM": 2.2}, "log10_of_the_dilute_rate_constant_from_the_separate_reactants_by_ωB97M-V_L_per_mol_s": 4.5}, {"celsius": 80, "barrier_by_ωB97M-V_kJ_per_mol": 57.7, "log10_of_the_rate_per_second_with_1_mol_per_L_of_etchant": {"ωB97M-V": 4.3, "PBE0-D3(BJ)": 4.2, "r²SCAN-D4": 7.0, "LC-ωPBE-D3(BJ)": 4.3, "CCSD(T)": 2.5, "ωB97M-V in C-PCM": 2.4}}], "net_reaction": {"about": "That bond's reaction with the neutral reagent, between separate molecules in the continuum with no explicit water, each at 1 mol/L but for water, which is pure. Against eight measured equilibria, ωB97M-V's net reactions are 28 kJ/mol (109%) too favourable for the four in which HF replaces a borate's OH, and 6 (47%) off on average for the rest. Against the NBS tables (Wagman et al., J. Phys. Chem. Ref. Data 11, Suppl. 2, 1982), ωB97M-V in SMD hydrates a lone HF 14 kJ/mol (43%) too weakly, and a water 4 kJ/mol (16%) too strongly, which by itself makes the side with HF too high.", "smiles": "F + F[SiH](F)F >> F[Si](F)(F)F + [H][H]", "free_energy_at_25_C_kJ_per_mol": {"ωB97M-V": -96.7, "PBE0-D3(BJ)": -89.9, "r²SCAN-D4": -107.9, "LC-ωPBE-D3(BJ)": -90.4, "CCSD(T)": -99.8, "ωB97M-V in C-PCM": -102.1}, "energy_without_thermal_terms_by_ωB97M-V_kJ_per_mol": -92.7}, "other_saddles_or_held_points": {"about": "These are the structures' own B3LYP-D4 energies, with no thermal terms, above the reactants' complex. None is on the paths above.", "list": [{"between": ["the reactants' complex", "intermediate 2"], "is_a_saddle": true, "energy_kJ_per_mol": 32.4, "changing_bonds_ang": ["Si–F 2.21", "Si–O 2.02", "F–H 1.10", "O–H 1.25"]}]}, "starts_in_the_search": 9290, "series": ["Si–H, with F or SiH₃ on the centre, in which what changes is the number of SiH₃ groups on the centre", "Si–H, with F or GeH₃ on the centre, in which what changes is the number of GeH₃ groups on the centre", "Si–H, with H or F on the centre, in which what changes is the number of F groups on the centre", "Si–H, with OH or F on the centre, in which what changes is the number of F groups on the centre", "SiF₃–H with each etchant"], "structures_ang": {"the separate cluster": ["F 0.373 0.814 1.287", "Si -0.049 0.029 -0.030", "F 1.242 -0.058 -0.954", "F -0.407 -1.457 0.408", "H -1.159 0.673 -0.711"], "the reactants' complex": ["F 3.292 0.307 0.796", "Si 2.031 0.503 -0.174", "F 2.723 0.903 -1.561", "F 1.426 -0.958 -0.371", "H 1.172 1.547 0.337", "F 0.879 -0.182 2.347", "O -1.193 -1.336 1.824", "O -2.223 -0.249 -0.383", "O -0.157 0.851 -1.838", "H 0.008 -0.653 2.146", "H -1.601 -0.942 0.999", "H -1.854 -1.226 2.526", "H -1.505 0.140 -0.938", "H -2.661 -0.899 -0.953", "H -0.300 1.785 -2.064", "H -0.037 0.408 -2.693"], "saddle 1": ["F -1.876 3.139 1.594", "Si -1.023 2.246 0.562", "F 0.465 2.767 0.798", "F -1.187 0.776 1.161", "H -1.597 2.478 -0.749", "F 0.302 0.877 -1.063", "O -0.743 -1.163 -1.603", "O 2.063 -0.437 0.641", "O 0.386 -2.580 0.288", "H -0.220 -0.067 -1.342", "H -1.703 -1.112 -1.460", "H -0.379 -1.802 -0.907", "H 2.027 -0.030 1.520", "H 1.531 0.153 0.067", "H 0.887 -3.353 -0.016", "H 1.065 -1.893 0.509"], "intermediate 1": ["F -0.041 -3.395 0.250", "Si -0.270 -1.877 0.945", "F -1.375 -1.486 -0.208", "F -0.498 -0.292 1.644", "H -0.634 -2.465 2.240", "F 1.267 -1.439 0.553", "O 2.260 1.011 -0.544", "O -1.585 0.957 -1.712", "O -0.063 1.794 0.153", "H 2.199 0.104 -0.190", "H 0.901 1.577 -0.149", "H 2.997 1.426 -0.066", "H -2.460 1.377 -1.755", "H -1.746 0.058 -1.367", "H -0.687 1.554 -0.636", "H -0.265 1.097 0.841"], "saddle 2": ["F 0.352 0.792 -1.476", "Si -0.690 1.805 -0.484", "F 0.218 1.314 0.815", "F 0.039 3.166 -1.025", "H -1.810 1.399 -1.341", "F -1.731 2.605 0.573", "O 1.304 -1.119 1.576", "O 1.323 -1.480 -0.873", "O -1.814 -0.653 0.445", "H -2.242 -1.051 -0.329", "H 1.354 -1.405 0.198", "H 2.186 -1.100 1.983", "H 0.708 -2.196 -1.119", "H 0.922 -0.608 -1.188", "H 0.984 -0.194 1.576", "H -1.105 -1.275 0.669"], "intermediate 2": ["F -0.945 -2.638 -0.149", "Si -0.824 -1.004 0.280", "F -0.299 -0.626 -1.270", "F -0.827 0.732 0.605", "H -1.551 -1.211 1.555", "F 0.753 -1.166 0.893", "O 2.772 0.457 0.122", "O -2.672 -0.706 -0.529", "O 1.063 2.219 -0.163", "H 2.175 -0.253 0.453", "H 1.877 1.519 -0.065", "H 3.402 0.636 0.839", "H -2.749 -0.905 -1.479", "H -3.385 -1.202 -0.090", "H 0.971 2.460 -1.103", "H 0.239 1.688 0.102"], "saddle 3": ["F -1.290 -2.689 0.778", "Si -0.014 -1.634 0.613", "F -0.336 -1.316 -0.993", "F 1.121 -2.794 0.273", "H -1.100 -0.453 1.047", "F 0.334 -1.621 2.250", "O -1.577 1.423 -0.092", "O 0.838 1.675 -1.261", "O 1.296 -0.273 0.468", "H -0.762 1.637 -0.623", "H -2.278 1.218 -0.736", "H -1.285 0.309 0.526", "H 0.928 1.441 -2.200", "H 1.349 2.493 -1.142", "H 1.595 0.126 1.303", "H 1.181 0.459 -0.211"], "the products' complex": ["F -0.633 1.544 -0.079", "Si -1.187 0.649 -1.411", "F -1.736 -0.240 -2.733", "F -1.359 2.034 -2.254", "H -0.510 -2.315 1.327", "F -2.464 0.150 -0.528", "O 1.961 -0.489 0.453", "O 0.675 0.775 2.179", "O 0.266 -0.193 -1.412", "H -1.149 -1.978 1.089", "H 1.492 0.013 1.258", "H 2.792 -0.025 0.243", "H 0.176 0.191 2.774", "H 0.019 1.127 1.539", "H 1.315 -0.368 -0.346", "H 0.341 -0.875 -2.098"]}, "run_times": ["search by a learned potential (OrbMol-v2) plus a model of solvation, 2 runs (11 to 16 atoms): 238 to 1,156 s each on 16 vCPUs (AMD EPYC).", "convergence of saddles, with the descents to their ends, by B3LYP-D4 in C-PCM water, in PySCF, 5 runs (16 atoms): 338 to 870 s each on 4 vCPUs (AMD EPYC, Intel Xeon).", "relaxation of the lowest candidates by B3LYP-D4 in C-PCM water, in PySCF, 10 runs (2 to 16 atoms): 12 to 279 s each on 4 vCPUs (AMD EPYC, Intel Xeon).", "vibrations by B3LYP-D4 in C-PCM water, in PySCF, 7 runs (16 atoms): 136 to 221 s each on 16 vCPUs (AMD EPYC, Intel Xeon).", "search by a learned potential (OrbMol-v2) plus a model of solvation, 4 runs (2 to 5 atoms): 11 to 22 s each on 4 vCPUs (AMD EPYC, Intel Xeon).", "vibrations by B3LYP-D4 in C-PCM water, in PySCF, 5 runs (2 to 11 atoms): 4 to 113 s each on 4 vCPUs (AMD EPYC).", "def2-TZVPD single points in PySCF, in four functionals in SMD water, and in ωB97M-V also in C-PCM and a vacuum, 12 runs (2 to 16 atoms): 5 to 285 s each on 4 vCPUs (AMD EPYC, Intel Xeon)."]}